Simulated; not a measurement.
{"series": "AlCl3* → AlCl2* + Cl* on RhAl(110)", "what_changes": "the layer that covers the face", "about": "These values are gathered from the members' own records, and the series may have further members that aren't given here. A pair of members is compared in the methods that have both. The methods disagree on it if two put it in opposite orders, each by more than any stated margin, and it's otherwise too close to tell if one is within that margin. Signs are counted likewise. A percentage is null where the mean size is within the margin. Agreement between methods doesn't show that they're right.", "quantities": [{"quantity": "the top above the free molecule, in eV", "methods_and_checks": ["Plane-wave PAW DFT. rev-vdW-DF2 made the structures and vibrations, from starts that learned potentials proposed, and r²SCAN+rVV10, optB88-vdW and RPBE are single points on those structures. optB88-vdW is close kin to rev-vdW-DF2, so their agreement shows little. RPBE has no dispersion, so it binds large fragments too weakly, to the slab and to each other. A star marks what is adsorbed. Energies are electronic, with no zero-point energy unless they say so. PET-MAD ran with D3 dispersion. A covered cell keeps its whole layer, and no barrier to getting through that is counted. Against 15 barriers of small molecules on Ru, Rh, Ir and NiAl, derived from measurements (three are those of functionals that match molecular beams, one of them RPBE), the mean absolute error was 0.41 eV (46% of the mean size) in rev-vdW-DF2, 0.50 (55%) in r²SCAN+rVV10, 0.35 (39%) in optB88-vdW and 0.16 (18%) in RPBE. On average rev-vdW-DF2 put the 7 from the gas 0.56 eV (77%) too low, the 5 splittings on the surface 0.29 eV (31%) too low and the 3 recombinations 0.28 eV (22%) too high. In rev-vdW-DF2, 29 differences between them of over 0.2 eV (0.87 on average) were 58% off, and 86% had the right sign. So rev-vdW-DF2 missed our pass mark (0.2 eV and 25%, with differences under 50% off and 85% right in sign). RPBE met it. Trends between faces are barely tested. No measured case had a halogen, a precursor or a large ligand, or was on Mo or a silicide. That check is of clean faces. Among spectators only two values were checked, water's binding among O on Ru and CO's barrier to burning among O on Rh (with 0.44 of a layer, against the measured 0.5), and the mean absolute error was 0.18 eV (20% of the mean size) in rev-vdW-DF2, 0.33 (37%) in r²SCAN+rVV10, 0.18 (21%) in optB88-vdW and 0.27 (30%) in RPBE. These are too few for a pass."], "members": [{"member": "none", "rev-vdW-DF2": -1.95, "r²SCAN+rVV10": -2.21, "optB88-vdW": -1.92, "RPBE": -0.89}, {"member": "CH2CHCH2*, 3 in the cell, or 3.0 a nm²", "rev-vdW-DF2": -1.56, "r²SCAN+rVV10": -1.86, "optB88-vdW": -1.61, "RPBE": 0.08}, {"member": "PF3*, 3 in the cell, or 3.0 a nm²", "note": "In DFT a rough band between a minimum of the reactants and one of the products showed no saddle above both, so the top is the highest minimum on it. Its own record lists doubts. ", "rev-vdW-DF2": -1.66, "r²SCAN+rVV10": -2.08, "optB88-vdW": -1.68, "RPBE": -0.03}, {"member": "Cl*, 6 in the cell, or 5.9 a nm²", "note": "Its own record lists doubts. ", "rev-vdW-DF2": -0.6, "r²SCAN+rVV10": -0.59, "optB88-vdW": -0.62, "RPBE": 1.01}, {"member": "F*, 12 in the cell, or 11.9 a nm²", "note": "Its own record lists doubts.", "r²SCAN+rVV10": -1.96, "optB88-vdW": -1.71, "RPBE": 0.21}, {"member": "Al*, 16 in the cell, or 15.8 a nm²", "note": "Its own record lists doubts.", "rev-vdW-DF2": -1.82, "r²SCAN+rVV10": -1.61, "optB88-vdW": -1.94, "RPBE": -1.0}, {"member": "Rh*, 16 in the cell, or 15.8 a nm²", "note": "Its own record lists doubts.", "rev-vdW-DF2": -2.31, "r²SCAN+rVV10": -2.76, "optB88-vdW": -2.25, "RPBE": -0.99}]}]}